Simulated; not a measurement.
{"defect": "interstitial H", "place": "7.1 Å into the InAs from interface 2, the lower cation-terminated (001) face of InAs under HfO₂", "stack": "HfO₂ on In-terminated InAs(001)", "series": ["interstitial H in a stack of HfO₂ on In-terminated InAs(001), by its depth at interface 1, the upper cation-terminated (001) face of InAs under HfO₂"], "model": "The clean cell has 227 atoms and is 12.2 × 12.2 Å in the plane. It repeats 16 Å of InAs and 12 Å of amorphous HfO₂, with no vacuum. The cell is a periodic stack of 16 Å of InAs(001), at its own r²SCAN lattice in the plane, and 12 Å of amorphous HfO₂, of about 9.9 g/cm³. The channel's two faces have 35 In–O and 2 In–H bonds. The film has just enough oxygen to close every shell. The learned potentials NEP89 and PET-MAD melted the film and cooled it over about 160 ps, with restraints that kept the faces' chosen bonds, the layers and a small dipole, and kept it from crystallising. It was chosen from several such quenches for a clean gap and a weak field in the channel, in r²SCAN. r²SCAN made and undid 24 defects in it, to let it settle, and relaxed its atoms and its period. A real interface has many local structures, and this is only one model.", "method": "Plane-wave PAW DFT in our DFT code, with waves that fade out about a cutoff of 510 eV and end at 561, the one k-point (¼, ¼, ¼) and 0.01 eV of Gaussian smearing. The meta-GGA r²SCAN and the screened hybrid HSE06 each relaxed all the atoms, at a fixed lattice. The learned potential PET-MAD, which knows no charge, relaxed 64 starts near this site and proposed 32 forms. Rough neutral single points, and then the relaxed states' orbitals, suggested which charges could be stable with the Fermi level between about -0.3 and 1.1 eV on HSE06's scale below. No charge past ±4 was tried, nor past ±2 in a cell that differs from the clean one only by an O atom or an added H. r²SCAN relaxed the likeliest forms, and some that were built by rule, with the charge +1, 0 or −1. In each charge that it held, it also relaxed any new form among the lowest two that another learned potential found from those forms and 32 or more distortions. That search had two rounds, whose starts and forms are counted together, repeats included. The second had more and other distortions, and handed up to twice as many forms to r²SCAN. HSE06 relaxed the lowest of them and further starts, with the charge +1, 0 or −1. Each charge's lowest state was then solved again, in every functional, with a free spin and a search for lower electronic states. A charge counts only if it stays at the defect. Its periodic images are removed by this study's own solution of Komsa and Pasquarello's model, with a Gaussian charge and a fitted dipole between layers of calculated permittivity, lined up at the far atoms. As a check, HSE06 relaxed each state again in a cell of twice the area, without that search. A layer's band edges are calculated apart, in the same functional on a k-mesh, and lined up by the potential at its inner atoms. They are the bulk material's, and lack a thin layer's confinement, though a monolayer's are those of the lone sheet. A crystal's have r²SCAN's shift from spin–orbit coupling, which nothing else has, and a glass's lie in the tails of its bands. No energy has vibrations or temperature.", "known_errors": "Against 10 measured levels of dangling bonds at Si and SiC under SiO₂, HSE06 was 0.58 eV off on average (28% of the gap). That failed our check, as it did no better between like cases than predicting no change. On Si its +1/0 levels were on average 0.31 eV too low (28%), and its 0/−1 levels 0.13 eV too high (12%). On SiC those of a C adatom over a second-layer C, which may not be the measured centre, were 2.01 eV too high (62%). Against 46 measured levels of main-group defects in bulk crystals, placed in the middle of such stacks' channels, HSE06 gave a value for 43, and was 0.13 eV off on average (7% of the gap). That missed our marks, but beat predicting no change between like cases. Against 24 measured levels of transition metals placed likewise, HSE06 was 0.18 eV off on average (13% of the gap). That passed our check. Against 9 measured levels in insulators, which are less surely assigned, HSE06 gave a value for 7, and was 0.54 eV off on average (8% of the insulator's calculated gap), mostly too low. That missed our marks, but beat predicting no change between like cases. Against 36 measured valence offsets at insulators, HSE06 was 0.73 eV off on average (36% of their size), mostly too low. That missed our marks, but beat predicting no change between like cases. HSE06's isotropic hyperfine couplings were a median of 22% from 9 measured ones. That missed our marks, but beat predicting no change between like cases. A 4×4 k-mesh moved r²SCAN's formation energies of seven defects by up to 0.03 eV (about 1%) in a stack on Si that is 12 Å wide, and a Si vacancy's by 0.18 eV (about 5%) in one of 11 Å. The search for forms had one round unless the method says two, and it can miss a lower one, above all in a glass. After one round, a harder search put some charge over 0.1 eV lower in r²SCAN in 18 of 70 random defects, by 0.55 eV on average (19% of those formation energies) and up to 1.3. After two, a third round did so in 8 of 50 others, by 0.47 eV on average (23% of those formation energies) and up to 1.0. A state with fewer than two unpaired electrons had our DFT code's light search for lower electronic states, and its standard one lowered none of 180 such states. In 139 defects, VASP's r²SCAN levels on the same structures differed by 0.02 eV on average (0.8% of the first layer's HSE06 gap).", "notes": ["In charge +1 it lies 7.4 Å into the InAs from interface 1, the upper cation-terminated (001) face of InAs under HfO₂.", "In charge −1 it lies 8.1 Å into the InAs from interface 1, the upper cation-terminated (001) face of InAs under HfO₂.", "At a level outside the gap of InAs, one of the two charges would in time give its carrier to those bands. It stays at the defect here, since this thin cell's gap is wider or its own atoms hold it."], "conventions": "Edges, levels and orbitals count from each functional's own valence edge of InAs, where that layer comes nearest to the defect. A formation energy has the Fermi level there, and exchanges atoms with H₂ molecules. Atoms keep their numbers in the clean stack. The near atoms' places count from the defect's centre, with z across the layers. Each is at its periodic image nearest that, so a bond may cross the cell's edge. An IAO charge is an atom's charge in our DFT code's intrinsic atomic orbitals. A distortion includes any shift of whole layers against each other, which so small a cell can exaggerate.", "band_edges_eV": {"HSE06": {"InAs": {"valence": 0.0, "conduction": 0.25}, "amorphous HfO₂": {"valence": -2.07, "conduction": 3.48}}, "HISS": {"InAs": {"valence": 0.0, "conduction": 0.55}, "amorphous HfO₂": {"valence": -2.54, "conduction": 3.82}}, "TASK": {"InAs": {"valence": 0.0, "conduction": 0.57}, "amorphous HfO₂": {"valence": -1.63, "conduction": 3.69}}, "r²SCAN": {"InAs": {"valence": 0.0, "conduction": -0.02}, "amorphous HfO₂": {"valence": -1.57, "conduction": 2.87}}}, "lowest held charges as the Fermi level rises through the gap of InAs": {"HSE06": ["+1"], "HISS": ["+1"], "TASK": ["+1"], "r²SCAN": ["+1"]}, "charge_transition_levels": [{"charges": "+1/0", "eV": {"HSE06": 1.36, "HISS": 1.6, "TASK": 1.36, "r²SCAN": 1.09}, "against InAs": {"over the conduction edge": ["HSE06", "HISS", "TASK", "r²SCAN"]}, "in_HSE06": {"both_charges_can_be_the_lowest": false, "mass_weighted_distortion_angstrom_root_u": 9.5, "note": "The two charges differ in their bonds, so the distortion and any relaxation energy include that rebonding, which may have a barrier.", "from the edges of InAs, eV": {"over_valence": 1.36, "under_conduction": -1.11}, "from the edges of amorphous HfO₂, eV": {"over_valence": 3.43, "under_conduction": 2.12}, "at the fixed atoms of charge 0": {"vertical_level_eV": 0.53, "relaxation_energy_eV": 0.83}, "eV in a cell of twice the area": 1.37}}, {"charges": "+1/−1", "eV": {"HSE06": 0.88, "HISS": 1.07, "TASK": 0.79, "r²SCAN": 0.65}, "against InAs": {"over the conduction edge": ["HSE06", "HISS", "TASK", "r²SCAN"]}, "in_HSE06": {"both_charges_can_be_the_lowest": true, "mass_weighted_distortion_angstrom_root_u": 12.7, "note": "The two charges differ in their bonds, so the distortion and any relaxation energy include that rebonding, which may have a barrier.", "from the edges of InAs, eV": {"over_valence": 0.88, "under_conduction": -0.64}, "from the edges of amorphous HfO₂, eV": {"over_valence": 2.96, "under_conduction": 2.6}, "eV in a cell of twice the area": 0.88}}, {"charges": "0/−1", "eV": {"HSE06": 0.41, "HISS": 0.55, "TASK": 0.21, "r²SCAN": 0.2}, "against InAs": {"over the conduction edge": ["HSE06", "r²SCAN"], "in the gap": ["HISS", "TASK"]}, "in_HSE06": {"both_charges_can_be_the_lowest": false, "mass_weighted_distortion_angstrom_root_u": 10.1, "note": "The two charges differ in their bonds, so the distortion and any relaxation energy include that rebonding, which may have a barrier.", "from the edges of InAs, eV": {"over_valence": 0.41, "under_conduction": -0.16}, "from the edges of amorphous HfO₂, eV": {"over_valence": 2.48, "under_conduction": 3.07}, "eV in a cell of twice the area": 0.4}}], "U = E(q+1) + E(q−1) − 2E(q), in eV, by q": {"0": {"HSE06": -0.95, "HISS": -1.05, "TASK": -1.15, "r²SCAN": -0.89}}, "charge_states": [{"charge": "+1", "formation_energy_eV": {"HSE06": 0.42, "HISS": 0.28, "r²SCAN": 0.62}, "in_HSE06": {"net_spin_moment_mu_B": 0, "atoms": [{"atom": "H228", "bonds_angstrom": {"As47": 1.529}, "iao_charge": -0.05}, {"atom": "As47", "bonds_angstrom": {"H228": 1.529, "In53": 2.658, "In39": 2.663, "In38": 2.668}, "bond_angles_degrees": [100.3, 100.5, 107.9, 114.2, 115.6, 115.7], "iao_charge": -0.07, "iao_charge_in_the_clean_stack": -0.26}, {"atom": "In56", "bonds_angstrom": {"As48": 2.585, "As64": 2.596, "As63": 2.607}, "bond_angles_degrees": [115.5, 120.0, 120.9], "iao_charge": 0.37, "iao_charge_in_the_clean_stack": 0.26}], "new_bonds_angstrom": {"As47–H228": 1.53, "In88–O95": 2.39}, "broken_bonds_angstrom": {"As47–In56": 3.72}, "largest_move_of_a_host_atom_angstrom": {"within 5 Å": 0.62, "beyond": 0.26}, "included_correction_for_periodic_images_eV": 0.05, "near_atoms_angstrom": {"H228": [-0.53, 0.71, 1.85], "As47": [-1.47, 1.43, 0.88], "As48": [1.81, -1.92, 1.04], "As32": [1.73, 1.19, -1.97], "In39": [-2.83, -0.42, -0.48], "In38": [0.29, 2.84, -0.53], "As31": [-1.23, -1.85, -1.99], "In56": [0.62, -0.78, 3.02], "In35": [3.31, -0.34, -0.5], "In40": [0.21, -3.42, -0.46], "In24": [0.3, -0.36, -3.59], "As46": [1.82, 4.25, 1.06], "As64": [1.98, 1.08, 4.22], "In53": [-2.95, 2.82, 2.6], "As28": [-4.31, 1.21, -1.89], "As44": [-4.35, -1.89, 1.08], "As63": [-1.35, -1.95, 4.27]}}, "change of HSE06's formation energy in a cell of twice the area, eV": 0.03, "higher_forms_without_the_electronic_search": {"HSE06": [{"eV_higher": 0.05, "net_spin_moment_mu_B": 0, "new_bonds_angstrom": {"As32–H228": 1.53, "In38–H228": 2.13}, "broken_bonds_angstrom": {"As32–In38": 3.61}}], "r²SCAN": [{"eV_higher": 0.04, "net_spin_moment_mu_B": 0, "new_bonds_angstrom": {"As32–H228": 1.53, "In38–H228": 2.11}, "broken_bonds_angstrom": {"As32–In38": 3.59}}, {"eV_higher": 0.08, "net_spin_moment_mu_B": 0, "new_bonds_angstrom": {"In35–H228": 2.12, "As48–H228": 1.53}, "broken_bonds_angstrom": {"In35–As48": 3.63}}, {"eV_higher": 0.23, "net_spin_moment_mu_B": 0, "new_bonds_angstrom": {"In17–O103": 2.44, "As32–H228": 1.52}, "broken_bonds_angstrom": {"In17–As32": 3.76}}, {"eV_higher": 0.34, "net_spin_moment_mu_B": 0, "new_bonds_angstrom": {"As47–H228": 1.52}, "broken_bonds_angstrom": {"As47–In53": 3.32}}]}}, {"charge": "0", "formation_energy_eV": {"HSE06": 1.78, "HISS": 1.88, "r²SCAN": 1.71}, "in_HSE06": {"net_spin_moment_mu_B": 1, "atoms": [{"atom": "H228", "bonds_angstrom": {"As47": 1.561}, "iao_charge": -0.02}, {"atom": "In53", "bonds_angstrom": {"As42": 2.646, "As61": 2.652, "As60": 2.67}, "bond_angles_degrees": [106.1, 108.8, 111.7], "iao_charge": 0.17, "iao_charge_in_the_clean_stack": 0.26}, {"atom": "As47", "bonds_angstrom": {"H228": 1.561, "In39": 2.662, "In38": 2.68, "In56": 2.686}, "bond_angles_degrees": [79.5, 81.3, 82.5, 115.5, 116.7, 120.7], "iao_charge": -0.17, "iao_charge_in_the_clean_stack": -0.26}], "new_bonds_angstrom": {"As47–H228": 1.56}, "broken_bonds_angstrom": {"As47–In53": 3.09}, "largest_move_of_a_host_atom_angstrom": {"within 5 Å": 0.5, "beyond": 0.05}, "hirshfeld_spins": {"In53": 0.31, "As47": 0.08, "H228": 0.08, "As42": 0.07}, "hyperfine_couplings_MHz": [{"atom": "In53", "isotope": "In-115", "isotropic": 3353.9, "principal_values": [3257.3, 3260.9, 3543.5]}, {"atom": "As47", "isotope": "As-75", "isotropic": 372.4, "principal_values": [343.0, 386.7, 387.4]}, {"atom": "H228", "isotope": "H-1", "isotropic": 221.6, "principal_values": [220.8, 221.7, 222.3]}, {"atom": "As60", "isotope": "As-75", "isotropic": 183.1, "principal_values": [163.6, 167.1, 218.7]}], "localised_orbitals": [{"eV": 0.59, "spin": "up", "filling": 1.0, "share_on_the_near_atoms": 0.52, "largest_shares": {"In53": 0.28, "H228": 0.09, "As47": 0.08, "As42": 0.07}}], "included_correction_for_periodic_images_eV": 0.0, "near_atoms_angstrom": {"H228": [0.0, 0.0, 0.0], "As47": [-0.93, 0.89, 0.88], "As48": [1.8, -1.91, 1.09], "In56": [0.37, -0.49, 2.78], "In38": [0.31, 2.83, -0.49], "In39": [-2.84, -0.4, -0.44], "As32": [1.75, 1.21, -1.99], "As31": [-1.26, -1.86, -2.0], "In35": [3.28, -0.36, -0.48], "In40": [0.23, -3.38, -0.45], "In24": [0.3, -0.36, -3.56], "In53": [-2.85, 2.69, 2.49], "As64": [1.95, 1.06, 4.19], "As46": [1.83, 4.27, 1.08], "As63": [-1.32, -1.91, 4.24], "As28": [-4.32, 1.22, -1.86], "As44": [-4.37, -1.89, 1.09], "As61": [-1.28, 4.25, 3.95], "As60": [-4.29, 1.15, 4.13], "As42": [-4.39, 4.31, 1.08]}}, "change of HSE06's formation energy in a cell of twice the area, eV": 0.04, "higher_forms_without_the_electronic_search": {"HSE06": [{"eV_higher": 0.05, "net_spin_moment_mu_B": 1, "new_bonds_angstrom": {"As32–H228": 1.56}, "broken_bonds_angstrom": {"In17–As32": 3.04}}], "r²SCAN": [{"eV_higher": 0.05, "net_spin_moment_mu_B": 1, "new_bonds_angstrom": {"As32–H228": 1.57}}]}}, {"charge": "−1", "formation_energy_eV": {"HSE06": 2.19, "HISS": 2.42, "r²SCAN": 1.91}, "in_HSE06": {"net_spin_moment_mu_B": 0, "atoms": [{"atom": "H228", "bonds_angstrom": {"In49": 1.894}, "iao_charge": -0.23}], "new_bonds_angstrom": {"In49–H228": 1.89}, "largest_move_of_a_host_atom_angstrom": {"within 5 Å": 0.53, "beyond": 0.11}, "included_correction_for_periodic_images_eV": 0.05, "near_atoms_angstrom": {"As47": [-1.27, 1.18, 1.17], "H228": [1.81, 1.33, 1.18], "In56": [0.34, -0.35, 2.65], "In38": [0.35, 2.68, -0.3], "In39": [-2.75, -0.33, -0.39], "As48": [1.8, -1.88, 1.08], "As32": [1.74, 1.18, -1.96], "As31": [-1.22, -1.82, -1.97], "In35": [3.31, -0.34, -0.46], "In40": [0.25, -3.38, -0.44], "In24": [0.32, -0.36, -3.58], "In49": [3.01, 2.33, 2.25], "In53": [-2.87, 2.73, 2.57], "As63": [-1.29, -1.88, 4.19], "As64": [1.93, 1.0, 4.27], "As28": [-4.27, 1.21, -1.88], "As44": [-4.31, -1.88, 1.08], "As46": [1.82, 4.39, 1.05]}}, "change of HSE06's formation energy in a cell of twice the area, eV": 0.03, "higher_forms_without_the_electronic_search": {"r²SCAN": [{"eV_higher": 0.62, "net_spin_moment_mu_B": 0, "new_bonds_angstrom": {"As47–H228": 1.58}}]}}], "agreement_of_the_functionals": {"formation_energies_of_one_sign": "3 of 3"}, "run_times": ["r²SCAN relaxation in our DFT code, 13 runs (227 to 228 atoms): 190 to 832 s each on 16 vCPUs (AMD EPYC, AMD EPYC 9755, AMD EPYC 9R45, Intel Xeon, Intel Xeon 6975P-C).", "search of the defect's forms with the learned potential PET-MAD, 2 runs (228 atoms): 215 to 300 s each on 16 vCPUs (AMD EPYC).", "r²SCAN single point with a search for lower states in our DFT code, 4 runs (227 to 228 atoms): 218 to 480 s each on 32 vCPUs (AMD EPYC, Intel Xeon).", "r²SCAN rough single points on the proposed forms in our DFT code, 5 runs (228 atoms): 255 to 739 s each on 16 vCPUs (AMD EPYC, Intel Xeon, Intel Xeon 6975P-C, Intel Xeon Platinum 8488C).", "r²SCAN relaxation in our DFT code, 5 runs (228 atoms): 567 to 3,136 s each on 32 vCPUs (AMD EPYC 9755, Intel Xeon).", "relaxations with a learned potential, and not DFT, 6 runs (228 atoms): 7 to 14 s each on one shared H100.", "r²SCAN relaxation in our DFT code, 3 runs (228 atoms): 14 to 27 s each on one H100.", "HSE06 relaxation in our DFT code (227 atoms): 31 s on one H200.", "HSE06 single point with a search for lower states in our DFT code (227 atoms): 84 s on one H200.", "HSE06 relaxation in our DFT code, 7 runs (228 to 455 atoms): 25 to 172 s each on one H100.", "HSE06 single point with a search for lower states in our DFT code, 4 runs (228 atoms): 78 to 90 s each on one H100.", "HISS single point with a search for lower states in our DFT code, 3 runs (228 atoms): 91 to 106 s each on one H100.", "HISS single point with a search for lower states in our DFT code (227 atoms): 124 s on one H200.", "TASK single point with a search for lower states in our DFT code, 4 runs (227 to 228 atoms): 225 to 518 s each on 32 vCPUs (AMD EPYC, AMD EPYC 9755).", "HSE06 relaxation in our DFT code, 3 runs (454 to 455 atoms): 1,451 to 1,822 s each on 60 vCPUs (AMD EPYC)."]}